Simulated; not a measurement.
{"material": "amorphous AlPO₄", "nominal_atomic_percent": {"Al": 16.67, "O": 66.67, "P": 16.67}, "how_its_cells_were_made": "The learned potential PET-MAD-S 1.6 cooled 6 melts of about 102 atoms (starting temperature 3200 to 4300 K) at 70 to 94 K/ps, with its pressure corrected to DFT's, to 45% of their starting temperature, and then to 300 K in a few ps. VASP, in r²SCAN+rVV10 without spin, then relaxed each glass's atoms and volume at 0 K. Springs kept the hot anions from pairing. So fast a quench leaves more disorder than a real glass has, and the composition may really crystallise or unmix.", "cell": "Number 5 of 6. One cell's values scatter about the glass's.", "atoms_in_the_cell": {"Al": 17, "O": 68, "P": 17}, "structure": {"method": "A learned potential's quench, last relaxed in r²SCAN+rVV10 by our DFT code.", "cubic_cell_side_angstrom": 11.529, "positions_angstrom": {"Al": [[8.42, 6.68, 0.99], [10.48, 0.35, 8.49], [3.7, 7.27, 5.18], [9.11, 6.02, 4.92], [8.44, 3.57, 5.2], [4.47, 8.12, 9.79], [0.95, 0.57, 3.67], [8.24, 4.51, 8.02], [10.97, 3.35, 9.11], [6.18, 4.46, 1.31], [8.97, 3.84, 2.26], [1.88, 2.09, 1.93], [2.88, 3.16, 4.7], [3.91, 3.49, 9.37], [5.43, 10.5, 11.32], [8.48, 9.06, 7.36], [7.85, 0.72, 3.12]], "O": [[0.87, 10.02, 6.47], [7.82, 5.03, 1.47], [3.82, 6.88, 3.46], [1.89, 10.75, 4.33], [6.61, 0.96, 8.8], [8.99, 0.38, 9.5], [11.34, 1.72, 8.85], [0.23, 4.2, 7.73], [3.88, 7.44, 8.26], [6.2, 0.94, 3.85], [9.98, 6.66, 1.79], [7.79, 10.74, 2.17], [7.76, 7.04, 4.42], [3.52, 2.25, 1.36], [6.78, 3.16, 4.87], [11.16, 0.66, 4.78], [5.46, 7.81, 5.31], [5.06, 0.48, 0.59], [7.87, 8.21, 1.67], [11.25, 10.31, 8.65], [1.21, 3.6, 1.39], [1.94, 2.07, 3.76], [5.34, 5.02, 2.74], [0.21, 3.87, 10.63], [0.33, 8.29, 1.11], [7.01, 10.83, 10.57], [1.77, 6.53, 5.16], [6.16, 1.23, 6.35], [2.93, 8.84, 5.52], [8.35, 7.76, 8.51], [7.56, 9.01, 5.87], [2.11, 3.7, 6.14], [3.18, 4.57, 10.72], [0.63, 6.53, 2.95], [7.19, 5.64, 8.84], [8.42, 2.25, 2.58], [0.64, 8.61, 4.4], [0.89, 0.7, 1.97], [5.81, 9.51, 1.23], [5.39, 5.39, 0.07], [7.28, 3.06, 7.58], [8.73, 0.22, 4.58], [9.09, 4.58, 3.88], [2.37, 3.19, 8.57], [4.52, 2.34, 10.56], [10.73, 6.67, 4.98], [6.57, 9.11, 3.58], [0.43, 5.8, 0.6], [9.55, 2.35, 5.63], [3.66, 7.06, 10.96], [8.6, 4.99, 6.31], [9.79, 0.22, 6.84], [2.23, 5.58, 7.85], [4.55, 5.0, 8.57], [7.61, 10.34, 8.15], [5.93, 2.77, 1.05], [4.85, 2.52, 8.05], [4.1, 5.95, 6.28], [9.4, 3.98, 9.09], [10.31, 3.97, 1.17], [6.2, 7.71, 9.81], [4.39, 9.75, 10.23], [4.43, 2.37, 4.96], [10.14, 8.99, 6.87], [3.07, 4.5, 3.61], [0.68, 7.99, 8.0], [8.29, 6.8, 10.8], [3.28, 5.64, 1.42]], "P": [[7.04, 9.41, 2.09], [6.83, 8.19, 4.85], [7.62, 11.33, 9.29], [6.21, 2.02, 7.73], [0.57, 7.01, 4.45], [1.71, 4.1, 7.55], [9.81, 0.84, 5.46], [0.14, 4.23, 0.54], [11.46, 6.97, 1.55], [11.48, 9.2, 7.62], [4.74, 1.95, 0.49], [1.64, 9.57, 5.21], [3.89, 5.67, 11.46], [5.86, 1.94, 4.93], [7.49, 6.98, 9.5], [3.76, 6.01, 7.76], [3.9, 5.5, 2.86]]}}, "density": {"method": "The volume that VASP's r²SCAN+rVV10 gave after the learned potential's quench.", "known_error": "It was 4% from the measured density (root mean square) in 45 oxide glasses and dense films.", "g_per_cm3": 2.25}, "thermal_conductivity": {"method": "Calculated by the harmonic theory of Allen and Feldman, in r²SCAN+rVV10 without spin, by our plane-wave PAW DFT code. That relaxed the cell's atoms again at its volume, to 0.003 eV/Å, and found its force constants by perturbation theory, at 500 eV and Γ. They were interpolated to 4×4×4 wavevectors, with the long-ranged forces of the Born charges. A mode's diffusivity sums its couplings to the others by the heat flux, and we gave that sum's delta function a Gaussian's standard deviation of 1.5 meV, which is four spacings of the lower half of the modes. The modes have Bose–Einstein statistics, and the structure is frozen at every temperature. Anharmonicity, the long free paths of sound waves, any electrons' heat and a film's interfaces are left out.", "known_error": "It usually reads low, and it failed its check on films. For about 55 bulk oxide glasses at room temperature, it gave a median 0.8 of the measured value, and 0.65 to 1.1 for eight in ten. About a quarter of those were measured as diffusivities, which we multiplied by our own heat capacities. For 19 oxide and nitride films the median was 0.8 too, but that range was 0.5 to 1.6, and it predicted the changes between one laboratory's films no better than assuming none. In–Zn and In–Ga–Zn oxides read 0.45 to 0.75, and no oxide of Hf or Zr could be checked. Other temperatures are nearly unchecked, and the cold values can be much lower still, as Si₃N₄'s was at 100 K.", "at_300_k_w_per_m_k": 0.741, "along_x_y_and_z_at_300_k_w_per_m_k": [0.639, 0.733, 0.85], "by_temperature_w_per_m_k": {"100 K": 0.398, "150 K": 0.531, "200 K": 0.624, "250 K": 0.69, "300 K": 0.741, "400 K": 0.809, "500 K": 0.853, "600 K": 0.882}}, "dielectric_response": {"method": "Perturbation theory in r²SCAN+rVV10 by our DFT code, on a shifted 2×2×2 mesh, with the ions' part from the harmonic modes at Γ. One soft mode can dominate that part in a cell.", "known_error": "These weren't themselves checked against measurements. In 356 oxide cells both constants were a median 2% above those of a method in VASP, whose static constant erred by about 25% against measured oxides. That one was 1.6 to 1.8 times too high for five of nine films with much La or Zr, and only 0.4 to 0.6 of the four highest measured constants, those of Nb₂O₅, SrTa₂O₆, LaLuO₃ and a bismuth borate.", "electronic_dielectric_constant": 2.14, "static_dielectric_constant": 4.18, "mean_born_charges_e": {"Al": 2.74, "O": -1.55, "P": 3.44}}, "run_times": ["r²SCAN+rVV10 relaxation, perturbation theory with a field and Allen–Feldman sums in our DFT code (102 atoms): 579 s on 16 vCPUs (AMD EPYC)."]}